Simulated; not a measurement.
{"formula": "Mg14FeSn", "space_group": "Amm2", "property": "Bader charges", "method": {"name": "r²SCAN, with Bader's analysis of the density", "program": "our DFT code", "known_error": "In our tests on over 100 crystals, our DFT code's and VASP's mean charges of an element differed by 0.01 e in the median, and by about 0.3 e at most, in perchlorates, where our DFT code's match a calculation with all the electrons."}, "notes": ["A Bader charge is not an oxidation state: in a salt it's usually smaller, and in an alloy it also counts how the atoms share the space.", "Our own script averages the atoms' charges, and gives any maximum of the density on a bond between two like atoms of a non-metal or metalloid to those atoms.", "Electrons between the atoms, as in an electride, count as an atom's unless the density has a maximum there.", "The values leave out spin–orbit coupling.", "The remaining notes are on the crystal's structure and ground state.", "r²SCAN puts the magnetic metals Cr, Fe and Co too low in energy beside many of their compounds, so one that has been made can seem unstable, most of all where that element is among its competing phases.", "r²SCAN can give a metal moments that are too large, or that the real one lacks, and can choose the wrong order."], "caution": "Some of these results are doubtful; see the notes after them.", "structure": {"cell": {"a": 10.142, "b": 6.311, "c": 10.823}, "sites": [["Mg", "2a", 0, 0, 0], ["Mg", "2a", 0, 0, 0.4996], ["Mg", "4c", 0.2475, 0, 0.6701], ["Mg", "4c", 0.2547, 0, 0.1655], ["Mg", "4d", 0, 0.2484, 0.2519], ["Mg", "4e", 0.5, 0.25, 0.746], ["Mg", "8f", 0.2608, 0.2434, 0.9205], ["Fe", "2b", 0.5, 0, 0.9938], ["Sn", "2b", 0.5, 0, 0.5008]], "relaxed_in": "r²SCAN", "starting_structure": "a calculated one from the Alexandria database"}, "values": {"mean_charges_e": {"Mg": null, "Fe": -3.3, "Sn": -2.76}, "mean_basin_volumes_Å3": {"Mg": 14.5, "Fe": 49.4, "Sn": 49.1}, "electrons_outside_the_atoms_per_formula_unit": null}, "ground_state": {"method": "r²SCAN", "program": "our DFT code", "energy_above_hull_meV_per_atom": 100, "magnetic_order": "antiferromagnetic"}, "notes_on_the_results": {"notes": ["The density has maxima away from the nuclei, whose 4.56 electrons per formula unit belong to no atom.", "Some are so faint that a small change of the density could remove them. Mg has +0.76 e with them and about +0.43 without, so its charge is not settled.", "The basins leave out 13% of the cell, where the density is under 0.001 electrons per bohr³ or belongs to no atom."]}, "run_times": {"this_property": ["Our DFT code, r²SCAN single point with Bader charges (32 atoms, 324 k-points, spin-polarised): 9.6 min on 16 vCPUs (Intel Xeon)."]}}